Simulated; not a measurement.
{"formula": "ScAu5Zn4", "space_group": "P4/mmm", "property": "relaxed structure and formation energy", "method": {"name": "r²SCAN", "program": "our DFT code", "known_error": "On alloys and other crystals with few anions or none in our tests, it missed measured formation enthalpies by 0.05 eV per atom and volumes by 1.5% on average. Its competing phases and elements may have used any of our builds. Put on one zero, their energies agreed within 0.13 meV per atom in nine of ten, but about one magnetic run in fifty ended in another state."}, "notes": ["A learned potential took the relaxation's first steps, and DFT finished it. No distortion of lower symmetry was looked for, except any that an order of spins or orbitals brings, so the crystal may be unstable against one.", "The values with spin–orbit coupling rest on a further run, with no atom moved. All the others leave it out. In our tests on six compounds, our DFT code and VASP differed by 0.01 eV per atom on average in the coupling's effect on the formation energy.", "The hull is built from a list of measured and predicted phases of these elements, in the same method. Most of those were relaxed by a learned potential and then loosely by DFT, which in a few left the potential's cell as it was.", "In our tests the cohesive energies of 22 transition metals missed by 0.4 eV per atom on average, and a compound carries its elements' errors in proportion.", "The states at the Fermi level are averaged over about 0.1 eV.", "A label such as Au1 counts that element's sites, in the structure's order.", "The formation energy is relative to hcp Sc (ferromagnetic in r²SCAN, unlike the real metal; the moments lower that metal by about 40 meV per Sc atom), fcc Au and hcp Zn.", "Our list of phases has no other structure of this formula, so none was compared."], "values": {"formation_energy_eV_per_atom": -0.368, "energy_above_hull_meV_per_atom": 46, "cohesive_energy_eV_per_atom": 3.07, "band_gap_eV": 0.0, "states_at_fermi_level_per_eV_per_atom": 0.3, "unenhanced_sommerfeld_coefficient_mJ_per_K2_per_mol_of_atoms": 0.7, "density_g_per_cm3": 13.13, "volume_Å3_per_atom": 16.33, "magnetic_order": "none", "formation_energy_with_spin_orbit_eV_per_atom": -0.379, "band_gap_with_spin_orbit_eV": 0.0, "states_at_fermi_level_with_spin_orbit_per_eV_per_atom": 0.3, "dimensions_of_bonding": 3, "is_polar": false, "nearest_neighbours_Å": {"Au–Zn": 2.73, "Sc–Au": 2.9}, "neighbours": {"Sc": "8 Au at 2.90 Å and 4 Sc at 3.20 Å", "Au1": "8 Zn at 2.73 Å and 6 Au (2 at 3.08 and 4 at 3.20 Å)", "Au2": "4 Zn at 2.75 Å, 4 Sc at 2.90 Å and 5 Au (1 at 3.10 and 4 at 3.20 Å)", "Au3": "8 Zn at 2.74 Å and 6 Au (1 at 3.08, 1 at 3.10 and 4 at 3.20 Å)", "Zn1": "8 Au (4 at 2.74 and 4 at 2.75 Å) and 5 Zn (1 at 3.09 and 4 at 3.20 Å)", "Zn2": "8 Au (4 at 2.73 and 4 at 2.74 Å) and 6 Zn (1 at 3.06, 1 at 3.09 and 4 at 3.20 Å)"}, "shortest_distances_of_other_pairs_Å": {"Sc–Zn": 3.38}, "lowest_mixture_of_other_formulas": [{"formula": "AuZn", "space_group": "P2_13", "share_of_atoms": 0.5, "formation_energy_eV_per_atom": -0.232, "structure_is_by_analogy": true}, {"formula": "ScAu2", "space_group": "I4/mmm", "share_of_atoms": 0.3, "formation_energy_eV_per_atom": -0.874, "structure_is_from": "the Materials Project"}, {"formula": "AuZn3", "space_group": "Pm-3n", "share_of_atoms": 0.2, "formation_energy_eV_per_atom": -0.18, "structure_is_from": "the Materials Project"}], "energy_above_that_mixture_meV_per_atom": 46}, "structure": {"cell": {"a": 3.196, "c": 15.986}, "sites": [["Sc", "1a", 0, 0, 0], ["Au", "1d", 0.5, 0.5, 0.5], ["Au", "2h", 0.5, 0.5, 0.1137], ["Au", "2h", 0.5, 0.5, 0.3076], ["Zn", "2g", 0, 0, 0.2112], ["Zn", "2g", 0, 0, 0.4044]], "relaxed_in": "r²SCAN", "before_relaxation": {"source": "a calculated one from the Alexandria database", "space_group": "P4/mmm", "cell": {"a": 3.251, "c": 16.016}, "sites": [["Sc", "1a", 0, 0, 0], ["Au", "1d", 0.5, 0.5, 0.5], ["Au", "2h", 0.5, 0.5, 0.1116], ["Au", "2h", 0.5, 0.5, 0.3067], ["Zn", "2g", 0, 0, 0.2091], ["Zn", "2g", 0, 0, 0.4035]]}}, "notes_on_the_results": {"notes": ["The AuZn in the mixture lies 10 meV per atom below a measured form, which is in space group Pm-3m (COD 1510322).", "No lower state came from starting with parallel or opposed spins."]}, "run_times": {"relaxation_and_ground_state": ["The learned potential PET-MAD, first guess at the structure, which DFT may not use (10 atoms): 15 s on 4 vCPUs (AMD EPYC).", "Our DFT code, r²SCAN single point, 6 runs (10 atoms): from 10 s (256 k-points, light settings) to 17 s (512 k-points) on 4 vCPUs (AMD EPYC), summing to 85 s.", "Our DFT code, r²SCAN single point, 4 runs (20 atoms, 128 k-points, spin-polarised, light settings): 12 to 15 s each on 16 vCPUs (AMD EPYC), summing to 54 s.", "Our DFT code, r²SCAN relaxation, 2 runs (10 atoms): 14 s (512 k-points, 5 steps) and 15 s (256 k-points, 8 steps) on 16 vCPUs (AMD EPYC).", "Our DFT code, r²SCAN single point with band energies (10 atoms, 288 k-points, bands at 162 k-points): 18 s on 16 vCPUs (AMD EPYC).", "Our DFT code, r²SCAN single point with density of states (10 atoms, 162 k-points, 1,296-point k-mesh for the density of states): 19 s on 4 vCPUs (AMD EPYC).", "Our DFT code, r²SCAN+SOC single point with density of states (10 atoms, 162 k-points, 1,296-point k-mesh for the density of states): 24 s on 16 vCPUs (AMD EPYC).", "Together these used 41 vCPU-minutes."]}}